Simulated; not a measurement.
{"film": "amorphous In–Ga–Zn oxide (In:Ga:Zn = 5:1:6)", "defect": "an oxygen vacancy", "method": "Plane-wave PAW DFT in VASP 6.6.1, with the potentials In_d, Ga_d_GW, Zn, O and H, at 450 eV, in a periodic amorphous cell of about 72 metal atoms, made self-consistent at the one k-point (¼, ¼, ¼). Each run begins with a rough one in PBEsol, which in a charged cell gives a BRMIX warning, as it starts from neutral atoms. Every run is a single point at a structure that r²SCAN relaxed in our DFT code, in a cell that a learned potential had quenched. A defect's structure is a minimum from a search about one site. It needn't be the lowest there, nor its charge the stable one. The cell has one defect for about 100 O, and a uniform background cancels any charge. Its O are matched to the perfect film's by the least movement, which also names any vacant site, and a distance from the defect is from the nearest of that site and its H. The O K edge is the absorption of X-rays by one O's 1s electron, in the dipole approximation, as the mean of three polarisations. The cell is made self-consistent, without spin, with a whole 1s electron or half of one taken from that O and from the cell, in the meta-GGA r²SCAN or LAK. With that density held, the empty levels are found at four special k-points. A line's energy is its level, plus the cost in total energy of the whole hole in the same functional, plus one constant for each method, which puts crystalline ZnO's highest peak at 537.6 eV, the median of seven published spectra, which span 1.1 eV. Lines are Gaussians, 1 eV wide at half height, and there are no vibrations or excitations of a second electron. Everything is for 528 to 548 eV. The edge is where the cross-section first reaches 0.25 Mb, the mean energy is weighted by it, and a peak is a maximum that stands out by 3% of the highest. An initial-state shift is the depth of r²SCAN's 1s level with no hole, less the mean in the perfect cell. For that, the levels of the half of the atoms that lie furthest from the defect are aligned with the perfect cell's. The O is the hydroxyl's, or at a vacancy the one within 4 Å whose level the vacancy changes most, up or down. It's compared with the O at the same site of the perfect film. A film's spectrum would be the mean over all its O. In, Ga and Zn count as bonded to O within 2.65, 2.35 and 2.5 Å, and to H within 2.45, 2.2 and 2.25, and H to O within 1.3.", "film's_making": "The film is modelled by 7 cubic, periodic and stoichiometric cells of 162 atoms, with no surface and no hydrogen of their own. A learned potential cooled each from a melt, at 10 K/ps from 1,900 to 700 K, at no pressure. 1 more of this film's cells was dropped for beginning to crystallise. r²SCAN relaxed the cells to zero pressure, though a cube keeps a shear stress of about 1 GPa, and aged them: it put a vacancy (neutral, and +2) or a proton at each O, or a hydride beside each metal atom, relaxed, undid that and relaxed again, and kept any form that was over 0.04 eV lower with no O–O or metal–metal bond. A wider search can still find lower ones. A sputtered or ALD film isn't made so, and its structure may differ.", "known_errors": "At three sites in r²SCAN with a whole hole, a 3×3×3 mesh in place of the four k-points changed the cross-section by 1% on average, and moved the edge and peaks by at most 0.1 eV, though a faint peak can come or go. No larger cell was tried, and no second code has repeated a spectrum.", "lab_check": "Six measured peaks of crystalline β-Ga₂O₃, In₂O₃ and Mg(OH)₂ were compared with our nearest ones. On the scale that we had fixed beforehand, from the highest peaks of ZnO and MgO, r²SCAN's with a whole hole were 1.0 eV off on average, or 30% of the peaks' spacing, which misses our bar of 15%. That matched different peaks of MgO, so after seeing the spectra we set the scale here on ZnO alone. On it the miss is 0.5 eV (15%) with a whole hole in either functional, which is no fresh test. Half a hole does as well on the oxides, but gives no separate first peak in the hydroxide. The heights weren't checked, and we found no measured spectrum of a film like these or of a defect.", "series": "O K edges: oxygen vacancies in amorphous In–Ga–Zn oxide (In:Ga:Zn = 5:1:6)", "cell": {"name": "cell 5, site 156", "atoms_with_no_defect": "In30 Ga6 Zn36 O90", "side_Å": 12.78, "film's_density_g/cm³": 6.14}, "charge": "0", "metals_about_the_vacant_site_in_the_perfect_film": "Zn4", "atoms_within_4_Å_of_the_defect_or_described_below,_by_their_numbers_in_this_cell,_xyz_in_Å": "the vacant site: 0.00 0.00 0.00; Zn 61: -0.37 -1.40 -0.46; Zn 71: -0.08 1.43 -0.62; Zn 45: -0.68 0.20 1.59; O 93: 0.09 -1.46 -2.42; O 113: 2.01 1.95 -0.86; Zn 59: -2.87 0.04 -0.66; O 126: -1.97 1.57 -1.59; O 131: 0.85 -2.88 -0.06; O 94: -2.26 -2.01 -0.14; O 100: -2.77 0.28 1.28; O 146: 2.93 -0.78 -0.51; O 118: -1.25 -1.39 2.61; Zn 43: 2.33 -2.04 0.90; In 18: 1.93 -0.39 -2.61; O 151: -0.09 1.35 3.05; O 75: -0.50 3.32 0.02; O 103: 1.83 -1.44 2.63; O 108: 0.57 1.05 -3.42; In 13: -1.22 0.02 -3.45; Zn 50: 3.60 0.99 -0.04; Zn 41: -2.49 3.07 -0.54", "about_this_form": ["In r²SCAN this form's highest filled level lies 0.3 to 0.7 eV under the conduction edge. "], "O": "atom 108", "is": "the most changed O within 4 Å", "neighbours_(and_how_many_O_each_metal_has)": "In at 2.06 Å (6 O), In at 2.08 Å (5 O), In at 2.14 Å (6 O)", "from_the_defect_Å": 3.62, "in_the_perfect_film": "In at 2.11 Å (5 O), In at 2.16 Å (5 O), In at 2.19 Å (6 O), Zn at 2.19 Å (5 O)", "moved_from_there_Å": 0.23, "initial-state_shift_in_r²SCAN_eV": -0.27, "of_which_the_change_from_the_perfect_film_eV": -0.58, "absorption_in_the_perfect_film": {"cross-section_in_Mb_at_every_0.5_eV_from_528_eV": {"r²SCAN, whole hole": "0.00 0.00 0.00 0.00 0.00 0.02 0.06 0.15 0.35 0.74 1.12 1.29 1.30 1.05 0.71 0.55 0.49 0.51 0.60 0.69 0.66 0.55 0.48 0.49 0.50 0.46 0.42 0.41 0.41 0.41 0.40 0.36 0.31 0.28 0.32 0.36 0.38 0.41 0.41 0.38 0.40", "r²SCAN, half a hole": "0.00 0.00 0.00 0.00 0.01 0.04 0.09 0.19 0.39 0.69 1.03 1.38 1.47 1.18 0.91 0.77 0.67 0.66 0.75 0.85 0.84 0.71 0.61 0.61 0.60 0.55 0.54 0.51 0.50 0.50 0.47 0.40 0.34 0.37 0.40 0.41 0.44 0.45 0.43 0.44 0.45", "LAK, whole hole": "0.00 0.00 0.00 0.00 0.00 0.02 0.07 0.17 0.38 0.78 1.14 1.29 1.27 0.98 0.67 0.53 0.49 0.51 0.59 0.65 0.61 0.51 0.45 0.46 0.48 0.45 0.40 0.39 0.39 0.40 0.39 0.36 0.31 0.28 0.32 0.36 0.38 0.41 0.40 0.38 0.40"}, "peaks_in_eV_(and_Mb)": {"r²SCAN, whole hole": "533.8 (1.32), 537.6 (0.70)", "r²SCAN, half a hole": "533.8 (1.49), 537.7 (0.87)", "LAK, whole hole": "533.7 (1.30), 537.5 (0.65)"}, "edge_eV": {"r²SCAN, whole hole": 531.81, "r²SCAN, half a hole": 531.68, "LAK, whole hole": 531.75}, "mean_energy_eV": {"r²SCAN, whole hole": 538.23, "r²SCAN, half a hole": 538.32, "LAK, whole hole": 538.2}}, "absorption_with_the_defect": {"cross-section_in_Mb_at_every_0.5_eV_from_528_eV": {"r²SCAN, whole hole": "0.00 0.00 0.00 0.00 0.01 0.04 0.11 0.31 0.64 0.95 1.07 1.03 0.85 0.59 0.40 0.41 0.53 0.64 0.69 0.73 0.71 0.60 0.54 0.54 0.55 0.50 0.47 0.43 0.41 0.40 0.37 0.32 0.29 0.30 0.31 0.35 0.42 0.42 0.40 0.43 0.46", "r²SCAN, half a hole": "0.00 0.00 0.00 0.01 0.03 0.08 0.19 0.36 0.57 0.87 1.17 1.24 1.02 0.68 0.52 0.55 0.64 0.68 0.77 0.89 0.87 0.74 0.69 0.69 0.65 0.64 0.60 0.55 0.53 0.48 0.41 0.36 0.35 0.35 0.36 0.42 0.46 0.44 0.46 0.50 0.49", "LAK, whole hole": "0.00 0.00 0.00 0.00 0.01 0.04 0.12 0.34 0.69 0.97 1.04 0.98 0.82 0.56 0.40 0.43 0.55 0.64 0.66 0.69 0.65 0.56 0.50 0.52 0.52 0.48 0.45 0.42 0.41 0.40 0.37 0.32 0.29 0.30 0.31 0.35 0.41 0.41 0.40 0.43 0.45"}, "peaks_in_eV_(and_Mb)": {"r²SCAN, whole hole": "533.1 (1.08), 537.6 (0.74)", "r²SCAN, half a hole": "533.4 (1.25), 537.7 (0.90)", "LAK, whole hole": "532.9 (1.04), 537.5 (0.69)"}, "edge_eV": {"r²SCAN, whole hole": 531.39, "r²SCAN, half a hole": 531.19, "LAK, whole hole": 531.34}, "mean_energy_eV": {"r²SCAN, whole hole": 538.36, "r²SCAN, half a hole": 538.42, "LAK, whole hole": 538.33}}, "change_from_the_perfect_film_eV": {"edge": {"r²SCAN, whole hole": -0.41, "r²SCAN, half a hole": -0.49, "LAK, whole hole": -0.4}, "mean energy": {"r²SCAN, whole hole": 0.13, "r²SCAN, half a hole": 0.1, "LAK, whole hole": 0.13}}, "run_times": ["r²SCAN ground state, with core levels and field gradients, in VASP, 2 runs (161 to 162 atoms): 504 to 650 s each on 16 vCPUs (AMD EPYC, Intel Xeon).", "r²SCAN single point with a core hole, and its absorption at that density, in VASP, 2 runs (161 to 162 atoms): 1,979 to 2,155 s each on 16 vCPUs (AMD EPYC, Intel Xeon).", "r²SCAN single point with half a core hole, and its absorption at that density, in VASP, 2 runs (161 to 162 atoms): 1,647 to 1,798 s each on 16 vCPUs (Intel Xeon).", "LAK single point with a core hole, and its absorption at that density, in VASP, 2 runs (161 to 162 atoms): 2,128 to 2,264 s each on 16 vCPUs (Intel Xeon).", "LAK ground state, with core levels and field gradients, in VASP, 2 runs (161 to 162 atoms): 728 to 783 s each on 16 vCPUs (AMD EPYC, Intel Xeon)."]}